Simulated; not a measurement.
{"formula": "Sr2Mg4Ga3Al", "space_group": "P-4m2", "property": "orbital make-up of the electronic states", "method": {"name": "r²SCAN, with Löwdin's projections of the states", "program": "our DFT code", "known_error": "In our tests on 61 crystals, our DFT code and VASP agreed within 0.05 eV on a centre and 1 point on a share nine times in ten, but another choice of orbitals often changes a share by 10 to 60% of itself, and typically moves a centre by 0.1 eV, or by 0.3 for an early metal's d and 0.7 for a metal's p."}, "notes": ["Our DFT code projects the states on free atoms' orbitals, made orthogonal by Löwdin's method, and our own script averages over energy, so counts and shares are approximate.", "A shell's centre is the mean energy of the middle 80% of its filled states, over all its element's atoms, and its marks are the means around their 10% and 90% points. Its count includes its share of the bonds, so a formally empty shell has one too.", "Energies are from the Fermi level, and states are counted down to −17 eV. A shell may have gaps between its marks, so its centre is a mean and needn't be a level. Weight in a distant band can pull a mark far out, and the centre too.", "Densities of states are of both spins, and are converged to about 5%, except beside narrow peaks and in dips. Those at the Fermi level are averaged over about 0.1 eV, so beside a steep edge they take in its tail.", "The rest of the states lies in shells that aren't named, such as most elements' outer s, or in no orbital, as between the atoms. Most metals' empty p shells aren't projected on, so their neighbours' counts and shares take in part of that weight.", "The empty d shell of Sr is projected on for the shares, and not for the counts.", "The d shell of Sr is wide enough to take in part of the neighbours' states, so its weight at the Fermi level can be too high."], "structure": {"cell": {"a": 4.528, "c": 11.936}, "sites": [["Sr", "2g", 0, 0.5, 0.2483], ["Mg", "1a", 0, 0, 0], ["Mg", "1b", 0.5, 0.5, 0], ["Mg", "2g", 0, 0.5, 0.6375], ["Ga", "1c", 0.5, 0.5, 0.5], ["Ga", "2g", 0, 0.5, 0.8634], ["Al", "1d", 0, 0, 0.5]], "relaxed_in": "r²SCAN", "starting_structure": "a calculated one from the Alexandria database"}, "values": {"filled_shells": {"Ga 4s": {"electrons_per_atom": 1.6, "centre_eV": -5.96, "lower_mark_eV": -7.4, "upper_mark_eV": -2.4}, "Ga 4p": {"electrons_per_atom": 3.3, "centre_eV": -1.59, "lower_mark_eV": -3.8, "upper_mark_eV": -0.3}, "Al 3p": {"electrons_per_atom": 2.8, "centre_eV": -1.98, "lower_mark_eV": -5.8, "upper_mark_eV": -0.4}}, "states_at_the_fermi_level_per_eV_per_atom": 0.48, "mean_states_per_eV_per_atom_in_ranges_from_the_fermi_level": {"−1.5 to 0 eV": 0.56, "−0.3 to 0 eV": 0.55, "0 to 0.3 eV": 0.42, "0 to 1.5 eV": 0.28}, "shares_at_the_fermi_level_percent": {"Ga 4p": 54, "Sr 4d": 22, "Al 3p": 11, "Ga 4s": 2, "the rest": 10}, "states_at_the_fermi_level_per_eV_per_atom_of_its_element": {"Sr 4d": 0.53, "Ga 4s": 0.038, "Ga 4p": 0.87, "Al 3p": 0.55}}, "ground_state": {"method": "r²SCAN", "program": "our DFT code", "energy_above_hull_meV_per_atom": 84, "magnetic_order": "none"}, "notes_on_the_results": {"notes": ["Within 1.5 eV of the Fermi level the density of states, per eV and atom and averaged over about 0.1 eV, is highest (0.64) at −0.80 eV. It stays above half of that from −2.38 to +0.53 eV, which reaches beyond those 1.5 eV. Within 1.5 eV of the Fermi level it is lowest (0.11) at +1.35 eV."]}, "run_times": {"this_property": ["Our DFT code, r²SCAN single point with density of states, 2 runs (10 atoms, 192 k-points, 1,350-point k-mesh for the density of states): 22 to 24 s each on 16 vCPUs (AMD EPYC).", "Of these, the runs added for the analysis of the shells (methods run: r²SCAN) used 6.4 vCPU-minutes.", "Of these, the runs added for the analysis of the Fermi level (methods run: r²SCAN) used 5.9 vCPU-minutes.", "A calculation may also rest on runs that weren't added for it."]}}